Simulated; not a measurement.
{"formula": "LaCoB3O7", "space_group": "Cmme", "property": "surface energy and band edges", "of": {"face": "(2 0 1)", "terminations": ["half a plane of O, with O at 0.27 Å beneath it as cut", "half a plane of O, with Co2B2O4 at 0.72 Å beneath it as cut"]}, "method": {"name": "r²SCAN+U (U = 2.3 eV on Co) on a slab", "program": "dft"}, "notes": ["The cut leaves half of one plane on each side, and a face that ends in a whole plane can have very different values.", "The slab's two sides differ, so its energy and stress are their means, and any pair of numbers is in the order of the terminations.", "With a U, the d or f electrons at a face may have several states, and no other was sought.", "The slab is bare and stoichiometric. A learned potential (PET-OMat) chose its cut.", "The remaining notes are on the crystal's structure and ground state.", "In our tests on oxides, the gap in r²SCAN with a U missed measured ones by 0.5 eV on average, and was about as often too wide as too narrow.", "r²SCAN+U can choose the wrong magnetic order, or give one to a crystal that really has none."], "caution": "Some of these results are doubtful; see the notes after them.", "structure": {"cell": {"a": 8.038, "b": 11.854, "c": 4.652}, "sites": [["La", "4e", 0.25, 0.25, 0], ["Co", "4c", 0, 0, 0], ["B", "4b", 0.25, 0, 0.5], ["B", "8m", 0, 0.1352, 0.4601], ["O", "4g", 0, 0.25, 0.3262], ["O", "8m", 0, 0.14, 0.7624], ["O", "16o", 0.1476, 0.0764, 0.321]], "relaxed_in": "r²SCAN+U (U = 2.3 eV on Co)", "starting_structure": "a guess, made by putting other elements into another crystal's structure, and relaxing or resizing it with learned potentials", "slab": {"atoms": 144, "thickness_A": 18.2, "surface_cell": {"a": 8.54, "b": 8.54, "gamma": 87.9}}}, "values": {"mean_surface_energy_J_per_m2": null, "ionisation_energy_eV": null, "electron_affinity_eV": null}, "ground_state": {"method": "r²SCAN+U", "program": "dft", "energy_above_hull_meV_per_atom": 0, "magnetic_order": "antiferromagnetic"}, "notes_on_the_results": {"notes": ["As cut, the slab has an electric field inside, from a polar cut or from charge that passes between its sides, and it wasn't relaxed. Another termination of this face needn't have one. Such a field tilts a slab's levels, and makes its energy depend on its thickness. So its figures are unreliable, and none is given as a value.", "The cut breaks 11.0 La–O (2.52 to 2.67 Å), 6.9 B–O (1.41 to 1.52 Å) and 4.1 Co–O (1.99 to 2.11 Å) bonds per nm², for the two new faces together."], "on_the_method": {"known_error": "None applies, since it gives no value."}}, "run_times": {"this_property": ["The learned potential PET-OMat, first guess at the structure, which DFT may not use (48 atoms): 13 s on 4 vCPUs (AMD EPYC).", "The learned potential PET-OMat, screening and relaxations of candidate slabs, 5 runs: from 2.5 min (at most 96 atoms, 1 face) to 11 min (at most 200 atoms, 7 faces) on 16 vCPUs (AMD EPYC), summing to 31 min.", "r²SCAN+U relaxation in a fixed cell, 5 runs (spin-polarised): from 46 s (48 atoms, 36 k-points, 5 steps) to 24 min (192 atoms, 4 k-points, cell with vacuum, 8 steps) on 16 vCPUs, summing to 34 min.", "r²SCAN+U relaxation in a fixed cell (288 atoms, 4 k-points, spin-polarised, cell with vacuum, 6 steps): 30 min on 32 vCPUs (Intel Xeon).", "r²SCAN+U single point, 16 runs (spin-polarised): from 11 s (48 atoms, 36 k-points) to 8.9 min (144 atoms, 9 k-points, cell with vacuum) on 16 vCPUs, summing to 52 min.", "r²SCAN+U single point, 2 runs (144 atoms, 49 k-points, spin-polarised, cell with vacuum): 15 to 46 min each on 32 vCPUs.", "r²SCAN+U single point with band energies, 4 runs (spin-polarised): from 6 s (48 atoms, 16 k-points, bands at 1 k-point) to 14 min (288 atoms, 4 k-points, bands at 14 k-points, cell with vacuum) on 16 vCPUs, summing to 23 min.", "HSE06 single point with band energies (48 atoms, 16 k-points, bands at 1 k-point, spin-polarised): 27 s on 16 vCPUs (AMD EPYC).", "HSE06 single point, 2 runs (spin-polarised, cell with vacuum): 1.8 h (192 atoms, 1 k-point) and 2.9 h (96 atoms, 4 k-points) on 32 vCPUs (Intel Xeon).", "Together these used 236 vCPU-hours.", "These runs were for 5 cuts of its faces together."]}}